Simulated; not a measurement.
{"reaction": "Se(NEtMe)2 + H2O → Se(NEtMe)(OH) + HNEtMe", "what": "Exchange of NEtMe in bis(ethylmethylamido)selenium with H2O, in the gas", "ligands": {"NEtMe": "ethylmethylamido", "OH": "hydroxo"}, "about": "Each species is calculated as one uncharged molecule in vacuum, in its lowest form found, whatever its form in a real solid, liquid or vapour. Molecules are chosen to fill series, and some have never been made.", "series": ["Exchange of NEtMe in M(NEtMe)2 with H2O, in the gas", "Exchange of X in SeX2 with H2O, in the gas"], "method": {"program": "The DFT code, in Gaussian basis sets, with all electrons and scalar relativity (X2C).", "structures": "Shapes, conformers and spins were searched with the learned potential OrbMol-v2. The lowest few of each spin were then relaxed in PBE0-D3(BJ), which also gave the harmonic vibrations. That used x2c-TZVPPall on C and H, and the energies' basis on other atoms.", "energies": "Single points on those structures, each with a search for lower electronic states, in x2c-TZVPPall (quadruple zeta from K on) with added diffuse functions, and with no counterpoise correction. Open shells are unrestricted, and so is a singlet where that lowers it. Each species has the spin that is lowest in ωB97M-V, which is the main method. ωB97M(2) is a double hybrid.", "CCSD(T)": "On restricted Hartree–Fock orbitals, in x2c-TZVPPall, plus MP2's change on going to x2c-QZVPPall with added diffuse functions. Hf to Hg instead have cc-pwCVTZ-PP and cc-pwCVQZ-PP, with core potentials. The valence is correlated, with any shells just under it, and the rest is frozen. It isn't extrapolated to a complete basis.", "thermal_terms": "An ideal gas at 1 bar, of rigid rotors with PBE0-D3(BJ)'s unscaled harmonic vibrations. The entropy of modes under about 100 cm⁻¹ is damped by Grimme's formula. Only one conformer counts, so entropies and free energies of floppy molecules are rough. All the methods share these terms, and the spin–orbit shift.", "charges_and_bond_orders": "Intrinsic charges and spin populations come from the DFT code's own form of intrinsic atomic orbitals, and bond orders are Wiberg–Mayer indices in similar orbitals.", "spin_orbit_coupling": "Only degenerate radicals' first-order lowering is counted, from their PBE0 orbitals, or for a free atom from the DFT code's built-in PBE atom."}, "check_against_measurements": "This reaction counts as unchecked, as the check had too few cases like it. On 30 measured exchange enthalpies (nearly all the mean, per ligand, of replacing all of a centre's halides, methyls or hydrides with HF or water), ωB97M-V is off by a mean of 5 kJ/mol (11%), and passes the marks that were set beforehand.", "check_of_the_search": "Of 139 random reactions that were searched again, with 2.5 times the effort and other random starts, 0 of 263 species and 2 of 32 saddles came out over 4 kJ/mol lower. The largest fall in a barrier was 41 kJ/mol (13%). The reaction enthalpies moved by a mean of 0.1 kJ/mol (0.04%). That leaves out 1 whose repeat hadn't ended.", "products_less_reactants": {"enthalpy_at_298_K_kJ_per_mol": {"ωB97M-V": 20.9, "PBE0-D3(BJ)": 23.3, "r²SCAN-D4": 17.9, "ωB97M(2)": 23.8, "CCSD(T)": 29.6}, "agreement": "The 5 values agree on its sign. They span 12 kJ/mol, or 56% of ωB97M-V's.", "its_parts_kJ_per_mol": {"ωB97M-V electronic energy": 16.9, "spin–orbit shift": 0.0, "PBE0-D3(BJ) zero-point energy": 8.5, "heating to 298 K": -4.5}, "PBE0-D3(BJ)_entropy_at_298_K_J_per_mol_K": 35, "ωB97M-V_Gibbs_energy_at_1_bar_kJ_per_mol": {"298 K": 11, "500 K": 2, "700 K": -6}, "D3(BJ)_dispersion's_part_of_PBE0's_value_kJ_per_mol": 12.3}, "barrier": {"path": "One step, in the reactant's spin, in which one molecule of the co-reactant binds to the centre, and passes a hydrogen to the leaving ligand's donor atom. No other mechanism was searched, and one may be faster. Any complex of the two reactants isn't calculated here. Where a Lewis acid meets a base such as NH3 or H2O, the barrier from their complex can be higher by 100 kJ/mol or more.", "search": "It's the lowest found in 40 tries with the learned potential OrbMol-v2, refined in PBE0-D3(BJ). It was followed downhill to both sides in PBE0-D3(BJ) too.", "check_against_measurements": "This kind of step is unchecked, as the check had no such case. A check on 9 measured activation energies (of β-hydride elimination from alkyls of B, Al and Ga, and of the decay of SiH4, Si2H6 and GeH4) missed its marks, as only 5 gave a saddle in PBE0. With ωB97M-V added for such saddles, 9 of the same cases give one, and ωB97M-V is off by a mean of 10 kJ/mol (6.3%), and most on Si2H6, whose saddle lies under its products. Its changes between like molecules are 83% off, and too few are clear for a verdict.", "from_the_separate_reactants_to_the_saddle_without_tunnelling": {"enthalpy_at_298_K_kJ_per_mol": {"ωB97M-V": 123.8, "PBE0-D3(BJ)": 111.2, "r²SCAN-D4": 90.0, "ωB97M(2)": 122.8, "CCSD(T)": 125.7}, "agreement": "The 5 values agree on its sign. They span 36 kJ/mol, or 29% of ωB97M-V's.", "its_parts_kJ_per_mol": {"ωB97M-V electronic energy": 118.4, "spin–orbit shift": 0.0, "PBE0-D3(BJ) zero-point energy": 10.7, "heating to 298 K": -5.3}, "PBE0-D3(BJ)_entropy_at_298_K_J_per_mol_K": -157, "ωB97M-V_Gibbs_energy_at_1_bar_kJ_per_mol": {"298 K": 171, "500 K": 203, "700 K": 235}, "D3(BJ)_dispersion's_part_of_PBE0's_value_kJ_per_mol": -8.5}, "saddle_in_PBE0-D3(BJ)": {"imaginary_wavenumber_cm⁻¹": 152, "breaking": [{"bond": "O–H", "length_Å": 1.815, "order": 0.08}, {"bond": "Se–N", "length_Å": 2.487, "order": 0.27}], "forming": [{"bond": "N–H", "length_Å": 1.021, "order": 0.79}, {"bond": "Se–O", "length_Å": 2.022, "order": 0.55}], "moving_hydrogen's_intrinsic_charge_e": 0.32, "centre's_intrinsic_charge_e": 0.47, "atoms_Å": "Se 0.000 0.000 0.000; C 2.693 -2.149 0.976; C 1.479 -3.019 0.743; N 0.239 -2.288 0.944; C -0.944 -3.109 0.846; H 2.707 -1.308 0.282; H 2.690 -1.738 1.986; H 3.606 -2.732 0.843; H 1.505 -3.886 1.422; H 1.483 -3.424 -0.272; H -0.906 -3.974 1.523; H -1.053 -3.489 -0.172; H -1.826 -2.515 1.085; C -2.324 -0.524 -3.219; C -1.901 -1.066 -1.863; N -0.503 -0.816 -1.576; C 0.418 -1.637 -2.316; H -2.132 0.548 -3.276; H -3.392 -0.694 -3.373; H -1.792 -1.011 -4.038; H -2.120 -2.143 -1.818; H -2.486 -0.582 -1.079; H 0.243 -2.709 -2.151; H 0.321 -1.454 -3.391; H 1.439 -1.398 -2.022; O 0.313 0.061 1.996; H 0.269 -1.744 1.808; H -0.516 0.402 2.341"}}, "rates": {"method": "Transition-state theory for this one path, with no tunnelling or recrossing, for a free precursor molecule in 100 Pa of the co-reactant. It's capped where the step or its reverse would outrun the collisions of hard spheres 5 Å across. Where the two bind by over about 90 kJ/mol, most of the precursor can be held as their complex, and reacts more slowly than this. It's the forward rate alone, in the high-pressure limit, so a small molecule at a reactor's pressure can be far slower, and a surface far faster. The rates aren't checked against measurements, and an error of 10 kJ/mol changes one 8-fold at 300 °C. The methods share their entropies, whose error can be tenfold too, and isn't in the spread.", "200 °C": {"log10_of_the_rate_per_s": {"ωB97M-V": -11.9, "PBE0-D3(BJ)": -10.5, "r²SCAN-D4": -8.2, "ωB97M(2)": -11.8, "CCSD(T)": -12.1}, "spread_across_methods_in_powers_of_ten": 3.9, "in_ωB97M-V": {"set_by": "the saddle", "ΔH_kJ_per_mol": 123, "log10_of_the_prefactor_of_exp(−ΔH/RT)_per_s": 1.7}}, "300 °C": {"log10_of_the_rate_per_s": {"ωB97M-V": -9.5, "PBE0-D3(BJ)": -8.3, "r²SCAN-D4": -6.4, "ωB97M(2)": -9.4, "CCSD(T)": -9.6}, "spread_across_methods_in_powers_of_ten": 3.3, "in_ωB97M-V": {"set_by": "the saddle", "ΔH_kJ_per_mol": 124, "log10_of_the_prefactor_of_exp(−ΔH/RT)_per_s": 1.8}}, "400 °C": {"log10_of_the_rate_per_s": {"ωB97M-V": -7.7, "PBE0-D3(BJ)": -6.8, "r²SCAN-D4": -5.1, "ωB97M(2)": -7.7, "CCSD(T)": -7.9}, "spread_across_methods_in_powers_of_ten": 2.8, "in_ωB97M-V": {"set_by": "the saddle", "ΔH_kJ_per_mol": 124, "log10_of_the_prefactor_of_exp(−ΔH/RT)_per_s": 1.9}}}, "species": [{"species": "Se(NEtMe)2", "name": "bis(ethylmethylamido)selenium", "formula": "C6H16N2Se", "spin": "singlet", "starts_relaxed": {"by the learned potential": 32, "by DFT, until clearly higher": 3}, "in_PBE0-D3(BJ)": {"bonds_to_the_centre": [{"ligand": "NEtMe", "count": 2, "distances_Å": {"Se–N": 1.828}, "bond_order": 0.93, "relaxed_force_constant_N_per_m": 272, "ligand's_intrinsic_charge_e": -0.22}], "angles_degrees": {"N–Se–N": [110]}, "centre's_charge_e": {"intrinsic": 0.43, "Bader": 0.74}, "dipole_moment_D": 1.84, "highest_filled_level_eV": -6.1, "orbital_gap_eV": 5.86, "zero_point_energy_kJ_per_mol": 581.3, "entropy_at_298_K_J_per_mol_K": 466, "strongest_harmonic_infrared_bands_[cm⁻¹,km/mol]": [[1024, 54], [1240, 58], [2982, 181], [3052, 89], [3131, 67]], "atoms_Å": "Se 0.000 0.000 0.000; C -3.983 0.894 0.155; C -2.694 0.360 0.752; N -1.512 1.006 0.207; C -1.353 2.391 0.595; H -3.970 0.795 -0.932; H -4.836 0.333 0.543; H -4.145 1.945 0.400; H -2.610 -0.707 0.539; H -2.727 0.467 1.848; H -1.316 2.523 1.686; H -0.433 2.786 0.167; H -2.183 2.991 0.215; C 2.378 1.469 1.645; C 1.347 0.674 2.413; N 0.723 -0.389 1.641; C -0.035 -1.299 2.472; H 2.860 2.190 2.308; H 3.144 0.808 1.236; H 1.929 2.014 0.815; H 0.592 1.350 2.845; H 1.837 0.186 3.265; H -0.465 -2.088 1.856; H 0.631 -1.758 3.210; H -0.850 -0.805 3.021"}}, {"species": "H2O", "name": "water", "formula": "H2O", "smiles": "O", "spin": "singlet"}, {"species": "Se(NEtMe)(OH)", "name": "(ethylmethylamido)(hydroxo)selenium", "formula": "C3H9NOSe", "spin": "singlet", "starts_relaxed": {"by the learned potential": 32, "by DFT, until clearly higher": 3}, "in_PBE0-D3(BJ)": {"bonds_to_the_centre": [{"ligand": "NEtMe", "count": 1, "distances_Å": {"Se–N": 1.785}, "bond_order": 1.05, "relaxed_force_constant_N_per_m": 355, "ligand's_intrinsic_charge_e": -0.15}, {"ligand": "OH", "count": 1, "distances_Å": {"Se–O": 1.828}, "bond_order": 0.79, "relaxed_force_constant_N_per_m": 290, "ligand's_intrinsic_charge_e": -0.38}], "angles_degrees": {"N–Se–O": [106]}, "centre's_charge_e": {"intrinsic": 0.54, "Bader": 0.84}, "dipole_moment_D": 2.08, "highest_filled_level_eV": -6.34, "orbital_gap_eV": 5.71, "zero_point_energy_kJ_per_mol": 328.7, "entropy_at_298_K_J_per_mol_K": 381, "strongest_harmonic_infrared_bands_[cm⁻¹,km/mol]": [[422, 73], [597, 86], [1066, 50], [3026, 51], [3867, 66]], "atoms_Å": "Se 0.000 0.000 0.000; C -1.368 2.984 -1.342; C -0.920 2.637 0.069; N -1.171 1.261 0.475; C -2.566 0.902 0.624; H -0.860 2.351 -2.071; H -2.444 2.854 -1.468; H -1.134 4.027 -1.563; H -1.428 3.285 0.793; H 0.151 2.816 0.172; H -2.639 -0.078 1.094; H -3.058 1.635 1.270; H -3.108 0.872 -0.327; O -0.285 -0.307 -1.780; H -0.933 -1.013 -1.843"}}, {"species": "HNEtMe", "name": "ethylmethylamine", "formula": "C3H9N", "smiles": "CCNC", "spin": "singlet"}], "run_times": ["search over shapes, conformers and spins, with the learned potential OrbMol-v2, 4 runs (3 to 25 atoms): 13 to 109 s each on 4 vCPUs (AMD EPYC, Intel Xeon).", "PBE0-D3(BJ) relaxations and vibrations, in the DFT code, 2 runs (15 to 25 atoms): 195 to 485 s each on 8 vCPUs (AMD EPYC).", "single points in four functionals, with PBE0's charges and bond orders, in the DFT code, 2 runs (15 to 25 atoms): 90 to 162 s each on 8 vCPUs (AMD EPYC).", "PBE0-D3(BJ) relaxations and vibrations, in the DFT code, 2 runs (3 to 13 atoms): 7 to 25 s each on 4 vCPUs (AMD EPYC).", "single points in four functionals, with PBE0's charges and bond orders, in the DFT code, 2 runs (3 to 13 atoms): 13 to 39 s each on 4 vCPUs (AMD EPYC).", "CCSD(T) in a triple-zeta basis, and MP2 in a quadruple-zeta one, in the DFT code, 2 runs (25 to 28 atoms): 23 to 47 s each on one H200.", "CCSD(T) in a triple-zeta basis, and MP2 in a quadruple-zeta one, in the DFT code (3 atoms): 3 s on 4 vCPUs (AMD EPYC).", "CCSD(T) in a triple-zeta basis, and MP2 in a quadruple-zeta one, in the DFT code (15 atoms): 118 s on 16 vCPUs (AMD EPYC).", "CCSD(T) in a triple-zeta basis, and MP2 in a quadruple-zeta one, in the DFT code (13 atoms): 26 s on 8 vCPUs (AMD EPYC).", "search for the saddle point, with the learned potential OrbMol-v2 (28 atoms): 1,522 s on 4 vCPUs (AMD EPYC).", "PBE0-D3(BJ) saddle search and vibrations, in the DFT code (28 atoms): 543 s on 16 vCPUs (Intel Xeon).", "single points in four functionals, with PBE0's charges and bond orders, in the DFT code (28 atoms): 286 s on 16 vCPUs (Intel Xeon)."]}